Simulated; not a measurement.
{"formula": "Li2PO2N", "space_group": "Cmc2_1", "property": "spontaneous polarisation and its reversal", "method": {"name": "r²SCAN, by the Berry phase along a path from a relaxed non-polar structure, at 0 K", "program": "The DFT code, with our own scripts for that structure, the path, the branch and the barrier", "known_error": "No measurement tests this route's polarisation, but those of 22 ferroelectric phases were typically 28% from the measured ones in our tests."}, "notes": ["The polarisation by this route is the change from the reference, a non-polar structure halfway to the reversed crystal, on the one branch that the Berry phase follows over 7 points of a path from there to the crystal, which are interpolated and not relaxed. It is the charge that this route carries, and one that moves other atoms, or turns whole molecules, can give another size or the opposite sign.", "The reference was relaxed with its symmetry held, and is given with its own axes, origin and order of sites.", "The shifts of the crystal's sites run from the reference to the crystal, and are measured from the mean of the O atoms.", "The reference is the top of the path. Another route could be easier.", "The ideal field comes from the path's steepest slope of the energy against the polarisation, with the whole crystal turning over at once. Real crystals switch at far lower fields, by moving the walls between domains, if they don't break down first.", "The search went on to far references, which take a large shear, or a shift of over 1.2 Å for some atom or 0.56 Å as a root mean square.", "Of five far references that were found, DFT was given only the two that a learned potential, PET-OMat, chose after relaxing each itself. No value here is the potential's.", "References were sought only in the crystal's primitive cell. An antipolar order that needs a larger cell wasn't tried, and could lie far lower, even below the crystal.", "The remaining notes are on the crystal's structure and ground state.", "The gap in r²SCAN is typically 20 to 30% too narrow, by our tests."], "caution": "Some of these results are doubtful; see the notes after them.", "values": {"spontaneous_polarisation_μC_per_cm2": null, "switching_barrier_upper_bound_meV_per_atom": 224, "polar_well_depth_upper_bound_meV_per_atom": 224, "ideal_switching_field_upper_bound_MV_per_cm": 72.0, "polarisation_by_this_route_μC_per_cm2": 107, "its_components_along_the_axes_μC_per_cm2": {"c": 107}, "quanta_between_branches_μC_per_cm2": {"c": 66.0}, "shifts_along_the_polarisation_Å": {"Li": 0.4, "P": 0.39, "O": 0.0, "N": -0.35}, "reference_band_gap_eV": 5.71, "reference_energy_above_the_crystal_meV_per_atom": 224, "reference_structure": {"space_group": "Cmcm", "cell": {"a": 9.447, "b": 5.809, "c": 3.852}, "sites": [["Li", "8g", 0.1717, 0.1572, 0.25], ["P", "4c", 0, 0.6663, 0.25], ["O", "8g", 0.1387, 0.8129, 0.25], ["N", "4c", 0, 0.384, 0.25]]}}, "structure": {"cell": {"a": 9.012, "b": 5.384, "c": 4.701}, "sites": [["Li", "8b", 0.1663, 0.1585, 0], ["P", "4a", 0, 0.3448, 0.498], ["O", "8b", 0.1397, 0.1931, 0.4158], ["N", "4a", 0, 0.385, 0.8423]], "relaxed_in": "r²SCAN", "starting_structure": "a calculated one from the Materials Project"}, "ground_state": {"method": "r²SCAN", "program": "dft", "energy_above_hull_meV_per_atom": 0, "magnetic_order": "none"}, "notes_on_the_results": {"notes": ["The polarisation is given as this route's and not as the crystal's, since the route breaks covalent bonds of N and P, and so doesn't show that a field could reverse the crystal.", "The path has a gap at every point that was calculated.", "A far one, in space group P222_1, lies 1144 meV per atom above the crystal. It gives no polarisation, since it has no gap, or one under 0.15 eV, in r²SCAN (whose gaps are usually too narrow)."]}, "run_times": {"this_property": ["r²SCAN relaxation, 5 runs (12 atoms): from 5 s (80 k-points, 2 steps) to 28 s (96 k-points, 11 steps) on 4 vCPUs, summing to 81 s.", "r²SCAN relaxation, 3 runs (12 atoms): from 7 s (300 k-points, 3 steps) to 14 s (360 k-points, 7 steps) on 16 vCPUs (Intel Xeon), summing to 31 s.", "r²SCAN single point, 2 runs (12 atoms): 8 s (360 k-points) and 21 s (686 k-points) on 4 vCPUs (Intel Xeon).", "r²SCAN single point with band energies, 2 runs (12 atoms, 80 k-points): 5 s (bands at 4 k-points) and 8 s (bands at 104 k-points) on 4 vCPUs (Intel Xeon).", "r²SCAN single point with Berry-phase polarisation, 7 runs (12 atoms, 175 k-points): 4 to 15 s each on 4 vCPUs (AMD EPYC), summing to 59 s.", "The learned potential PET-OMat, screening of polarisation-switching paths (12 atoms, 5 paths): 23 s on 4 vCPUs (AMD EPYC).", "Together these used 22 vCPU-minutes."]}}